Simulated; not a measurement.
{"series": "The ions of YClₙ, in the gas", "what_changes": "the number of Cl ligands, n", "about": "These values are gathered from the members' own records, and the series may have further members that aren't given here. A pair of members is compared in the methods that have both. The methods disagree on it if two put it in opposite orders, each by more than any stated margin, and it's otherwise too close to tell if one is within that margin. Signs are counted likewise. A percentage is null where the mean size is within the margin. Agreement between methods doesn't show that they're right.", "quantities": [{"quantity": "the vertical ionisation energy, in eV", "methods_and_checks": ["Single points in PySCF, in a triple-zeta basis with diffuse functions (quadruple zeta for CCSD(T)), on ωB97X-D3(BJ) structures, with a shared spin–orbit shift and, unless the value is vertical, zero-point energy. A member may never have been made. The check that follows covers only the members that are marked as within it. On 24 measured vertical ionisation energies of transition metals' compounds (d⁰ and d¹⁰ halides and oxides, metallocenes and two carbonyls), ωB97M-V is off by a mean of 0.22 eV (2.3%), which passes the limit of 5% that was set beforehand, as do its trends."], "members": [{"member": "YCl", "ωB97M-V": 6.63, "PBE0-D3(BJ)": 6.42, "r²SCAN-D4": 6.15, "B2GP-PLYP-D3(BJ)": 6.55, "CCSD(T)": 6.7}, {"member": "YCl2", "ωB97M-V": 6.65, "PBE0-D3(BJ)": 6.71, "r²SCAN-D4": 6.64, "B2GP-PLYP-D3(BJ)": 6.72, "CCSD(T)": 6.72}, {"member": "YCl3", "ωB97M-V": 11.57, "PBE0-D3(BJ)": 10.98, "r²SCAN-D4": 10.68, "B2GP-PLYP-D3(BJ)": 11.35, "CCSD(T)": 11.66}], "agreement": {"margin": 0.05, "all methods": {"on_each_member's_sign": {"agree": 3, "disagree": 0}, "on_each_pair's_order": {"agree": 2, "disagree": 0, "too_close_to_tell": 1}}, "PBE0-D3(BJ) against ωB97M-V": {"on_each_member's_sign": {"agree": 3, "disagree": 0}, "on_each_pair's_order": {"agree": 2, "disagree": 0, "too_close_to_tell": 1}, "mean_difference": -0.247, "mean_absolute_difference_as_percent_of_the_mean_size": 3.5, "mean_absolute_difference_in_changes_between_members_as_percent_of_their_mean_size": 13.2}, "r²SCAN-D4 against ωB97M-V": {"on_each_member's_sign": {"agree": 3, "disagree": 0}, "on_each_pair's_order": {"agree": 2, "disagree": 0, "too_close_to_tell": 1}, "mean_difference": -0.46, "mean_absolute_difference_as_percent_of_the_mean_size": 5.6, "mean_absolute_difference_in_changes_between_members_as_percent_of_their_mean_size": 17.8}, "B2GP-PLYP-D3(BJ) against ωB97M-V": {"on_each_member's_sign": {"agree": 3, "disagree": 0}, "on_each_pair's_order": {"agree": 2, "disagree": 0, "too_close_to_tell": 1}, "mean_difference": -0.0767, "mean_absolute_difference_as_percent_of_the_mean_size": 1.5, "mean_absolute_difference_in_changes_between_members_as_percent_of_their_mean_size": 5.9}, "CCSD(T) against ωB97M-V": {"on_each_member's_sign": {"agree": 3, "disagree": 0}, "on_each_pair's_order": {"agree": 2, "disagree": 0, "too_close_to_tell": 1}, "mean_difference": 0.0767, "mean_absolute_difference_as_percent_of_the_mean_size": 0.9, "mean_absolute_difference_in_changes_between_members_as_percent_of_their_mean_size": 0.4}}}, {"quantity": "the adiabatic ionisation energy, in eV", "methods_and_checks": ["Single points in PySCF, in a triple-zeta basis with diffuse functions (quadruple zeta for CCSD(T)), on ωB97X-D3(BJ) structures, with a shared spin–orbit shift and, unless the value is vertical, zero-point energy. A member may never have been made. Each ion has the lowest form that any start reached. Other isomers weren't searched for, and may lie lower. The check that follows covers only the members that are marked as within it. On 23 measured adiabatic ionisation energies of transition metals' compounds (small oxides, carbonyls, Cp compounds and three monofluorides), ωB97M-V is off by a mean of 0.22 eV (2.9%), which passes the limit of 5% that was set beforehand, as do its trends."], "members": [{"member": "YCl", "ωB97M-V": 6.6, "PBE0-D3(BJ)": 6.37, "r²SCAN-D4": 6.18, "B2GP-PLYP-D3(BJ)": 6.52, "CCSD(T)": 6.67}, {"member": "YCl2", "ωB97M-V": 6.56, "PBE0-D3(BJ)": 6.57, "r²SCAN-D4": 6.52, "B2GP-PLYP-D3(BJ)": 6.63, "CCSD(T)": 6.64}, {"member": "YCl3", "ωB97M-V": 10.6, "PBE0-D3(BJ)": 10.4, "r²SCAN-D4": 10.32, "B2GP-PLYP-D3(BJ)": 10.6, "CCSD(T)": 10.72}], "agreement": {"margin": 0.05, "all methods": {"on_each_member's_sign": {"agree": 3, "disagree": 0}, "on_each_pair's_order": {"agree": 2, "disagree": 0, "too_close_to_tell": 1}}, "PBE0-D3(BJ) against ωB97M-V": {"on_each_member's_sign": {"agree": 3, "disagree": 0}, "on_each_pair's_order": {"agree": 2, "disagree": 0, "too_close_to_tell": 1}, "mean_difference": -0.14, "mean_absolute_difference_as_percent_of_the_mean_size": 1.9, "mean_absolute_difference_in_changes_between_members_as_percent_of_their_mean_size": 5.9}, "r²SCAN-D4 against ωB97M-V": {"on_each_member's_sign": {"agree": 3, "disagree": 0}, "on_each_pair's_order": {"agree": 2, "disagree": 0, "too_close_to_tell": 1}, "mean_difference": -0.247, "mean_absolute_difference_as_percent_of_the_mean_size": 3.1, "mean_absolute_difference_in_changes_between_members_as_percent_of_their_mean_size": 9.4}, "B2GP-PLYP-D3(BJ) against ωB97M-V": {"on_each_member's_sign": {"agree": 3, "disagree": 0}, "on_each_pair's_order": {"agree": 2, "disagree": 0, "too_close_to_tell": 1}, "mean_difference": -0.00333, "mean_absolute_difference_as_percent_of_the_mean_size": 0.6, "mean_absolute_difference_in_changes_between_members_as_percent_of_their_mean_size": 3.7}, "CCSD(T) against ωB97M-V": {"on_each_member's_sign": {"agree": 3, "disagree": 0}, "on_each_pair's_order": {"agree": 2, "disagree": 0, "too_close_to_tell": 1}, "mean_difference": 0.09, "mean_absolute_difference_as_percent_of_the_mean_size": 1.1, "mean_absolute_difference_in_changes_between_members_as_percent_of_their_mean_size": 1.2}}}, {"quantity": "the adiabatic electron affinity, in eV", "methods_and_checks": ["Single points in PySCF, in a triple-zeta basis with diffuse functions (quadruple zeta for CCSD(T)), on ωB97X-D3(BJ) structures, with a shared spin–orbit shift and, unless the value is vertical, zero-point energy. A member may never have been made. Each ion has the lowest form that any start reached. Other isomers weren't searched for, and may lie lower. The check that follows covers only the members that are marked as within it. On 36 measured adiabatic electron affinities of transition metals' compounds (mostly oxides and carbonyls, with only two halides), ωB97M-V is off by a mean of 0.20 eV (9.8%), which passes the limit of 12% that was set beforehand, as do its trends."], "members": [{"member": "YCl", "ωB97M-V": 0.51, "PBE0-D3(BJ)": 0.76, "r²SCAN-D4": 1.03, "B2GP-PLYP-D3(BJ)": 0.48, "CCSD(T)": 0.56}, {"member": "YCl2", "ωB97M-V": 1.59, "PBE0-D3(BJ)": 1.36, "r²SCAN-D4": 1.19, "B2GP-PLYP-D3(BJ)": 1.52, "CCSD(T)": 1.64}, {"member": "YCl3", "ωB97M-V": 1.45, "PBE0-D3(BJ)": 1.54, "r²SCAN-D4": 1.59, "B2GP-PLYP-D3(BJ)": 1.52, "CCSD(T)": 1.55}], "agreement": {"margin": 0.05, "all methods": {"on_each_member's_sign": {"agree": 3, "disagree": 0}, "on_each_pair's_order": {"agree": 2, "disagree": 1}}, "PBE0-D3(BJ) against ωB97M-V": {"on_each_member's_sign": {"agree": 3, "disagree": 0}, "on_each_pair's_order": {"agree": 2, "disagree": 1}, "mean_difference": 0.0367, "mean_absolute_difference_as_percent_of_the_mean_size": 16.1, "mean_absolute_difference_in_changes_between_members_as_percent_of_their_mean_size": 44.4}, "r²SCAN-D4 against ωB97M-V": {"on_each_member's_sign": {"agree": 3, "disagree": 0}, "on_each_pair's_order": {"agree": 2, "disagree": 1}, "mean_difference": 0.0867, "mean_absolute_difference_as_percent_of_the_mean_size": 29.9, "mean_absolute_difference_in_changes_between_members_as_percent_of_their_mean_size": 85.2}, "B2GP-PLYP-D3(BJ) against ωB97M-V": {"on_each_member's_sign": {"agree": 3, "disagree": 0}, "on_each_pair's_order": {"agree": 2, "disagree": 0, "too_close_to_tell": 1}, "mean_difference": -0.01, "mean_absolute_difference_as_percent_of_the_mean_size": 4.8, "mean_absolute_difference_in_changes_between_members_as_percent_of_their_mean_size": 13.0}, "CCSD(T) against ωB97M-V": {"on_each_member's_sign": {"agree": 3, "disagree": 0}, "on_each_pair's_order": {"agree": 3, "disagree": 0}, "mean_difference": 0.0667, "mean_absolute_difference_as_percent_of_the_mean_size": 5.6, "mean_absolute_difference_in_changes_between_members_as_percent_of_their_mean_size": 4.6}}}, {"quantity": "the peak of the total cross section for ionisation by electrons, in Å²", "methods_and_checks": ["The binary-encounter-Bethe (BEB) model, on PySCF's Hartree–Fock orbitals with its threshold moved to DFT's ionisation energy, or on G₀W₀'s levels from ωB97X-D3(BJ). Both have core potentials beyond Ne. On 1 measured peak cross section of a transition metal's compound, BEB on Hartree–Fock's levels is off by 0.30 Å² (2.0%), but that is too few to judge."], "members": [{"member": "YCl", "BEB on Hartree–Fock's levels": 9.21, "BEB on G₀W₀'s levels": 9.98}, {"member": "YCl2", "BEB on Hartree–Fock's levels": 11.1, "BEB on G₀W₀'s levels": 12.3}, {"member": "YCl3", "BEB on Hartree–Fock's levels": 13.1, "BEB on G₀W₀'s levels": 14.6}], "agreement": {"BEB on G₀W₀'s levels against BEB on Hartree–Fock's levels": {"on_each_member's_sign": {"agree": 3, "disagree": 0}, "on_each_pair's_order": {"agree": 3, "disagree": 0}, "mean_difference": 1.16, "mean_absolute_difference_as_percent_of_the_mean_size": 10.4, "mean_absolute_difference_in_changes_between_members_as_percent_of_their_mean_size": 18.8}}}, {"quantity": "the mean static electronic polarisability, in Å³", "methods_and_checks": ["ωB97M-V without its VV10 term, in PySCF, with all electrons in x2c-TZVPPall and diffuse functions. The polarisability is the electronic part alone, from the dipole in small static fields. The check that follows covers only the members that are marked as within it. On 16 measured polarisabilities (of hydrides, halides, three metallocenes and OsO4), ωB97M-V is off by a mean of 0.31 Å³ (3.6%), which passes the limit of 6% that was set beforehand, as do its trends."], "members": [{"member": "YCl", "ωB97M-V": 19.3}, {"member": "YCl2", "ωB97M-V": 17.1}, {"member": "YCl3", "ωB97M-V": 11.7}]}]}